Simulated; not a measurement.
{"title": "A matched pair for the selective deposition of HfO₂: HfCl₄, with aniline as the inhibitor, on Cu(111) and on fluorinated SiO₂", "precursor": "HfCl₄ [hafnium tetrachloride]", "inhibitor": "aniline", "co-reactant": "H₂O [water]", "series": ["Selective deposition: HfCl₄ [hafnium tetrachloride], after aniline, on two surfaces. The first is bare Cu(111), and the second is each member in turn"], "method": "Plane-wave PAW DFT, on periodic slabs. Learned potentials quenched any glass and proposed the poses and paths, and r²SCAN+rVV10 refined the lowest, so it gives the structures, bond lengths and charges. The other functionals' energies are single points on those structures, with hybrids only where the slab has a gap. A lower pose or path may exist, and only a few sorts of first reaction were searched. On a layer those were up to three sorts at what is left of the surface, and one attack on the inhibitor.", "known_errors": "Such calculations failed our test of whether they predict a measured selectivity. A kinetic rule, which we fixed beforehand, turned their energies into a call of growth on one surface, on the other, or with no selectivity. It was right for 22 of 50 published cases (44%), where always saying “no selectivity” is right for 25. Of the 25 selective cases it got 6 and had 3 backwards, and it called 9 of the other 25 selective. Where all the functionals agreed it was right for 19 of 38. On 24 further cases it got 11, as does that same guess. This tests the slabs, the energies and that rule together, and says nothing of any one energy's accuracy. The simpler comparisons of rates that are given here weren't tested themselves, and neither they nor the methods' agreement should be read as a forecast of whether or where a film grows. Each surface is one small, ideal patch, which is taken to stay as it is. A rate is that of the most reactive site that was found, however scarce, so a face with few such sites can seem as reactive as one with many. Steps, grain boundaries, dirt, later reactions, the precursor's decomposition in the gas and the growth of nuclei are left out, so a ratio of first steps' rates isn't a film's selectivity. This method's transition states missed our check against measurements: r²SCAN+rVV10 put 18 of 19, mostly of small molecules on silicon and metals, lower against the gas than experiments do, and was off by 0.38 eV on average (76% of their mean size, or 3.7 decades in a rate at 250 °C), and rev-vdW-DF2 by 0.30 eV (59%). A second check judged r²SCAN+rVV10's mean errors by pass marks that we fixed beforehand. Its measurements are mostly of small molecules, and its desorptions mostly of weakly bound ones, near 200 K. The 55 free-energy barriers to desorption from metals were 22% off, mostly too high, which passes, but is no better than guessing one value for all (rev-vdW-DF2 was 30% off, mostly too low, and misses). Without Au and Ag r²SCAN+rVV10's error is 32%, which would miss. The 31 on bare oxides and graphite were 18% off, which passes (rev-vdW-DF2 was 29% off, and misses). The 20 prefactors of desorption were 1.5 decades off, mostly too high, which only just passes, but is no better than guessing one value for all. The 16 free-energy barriers to a first reaction on metals were 26% off, mostly too low, which misses (rev-vdW-DF2 was 26% off, mostly too low, and misses). The 14 free-energy barriers to a layer's decomposition on metals were 51% off, mostly too high, which misses, and is no better than guessing one value for all (rev-vdW-DF2 was 50% off, and misses). The worst was four times too high, in a perfect layer that left its fragments no free site, and 3 more layers gave no value. The 10 chances that a precursor reacts at a collision were 4.2 decades off, too high in 8, which misses, and is no better than guessing one value for all (rev-vdW-DF2 was 4.0 decades off, too high in 8, and misses). About half of those references are our estimates from the dose that saturates a face, whereas the calculation is for its best site. The 12 chances that H₂ or CH₄ reacts at a collision with a metal were 1.6 decades off, too high in 12, which passes (rev-vdW-DF2 was 1.0 decades off, too high in 10, and passes). The 43 full layers' densities were 27% off, which misses. On metals the outcome was right for 42 of 43 molecules that react on heating, and 18 of 27 that leave whole, which misses. Another 5 of its slowest cases hadn't ended. No rate was checked for a precursor of Mo, Ru or Hf, on a native oxide, or for any precursor on a layer. The fluorinated SiO₂ slab isn't in its lowest form. The values here count from the slab as it was prepared, unless they say otherwise.", "definitions": "Energies are electronic ones, in eV, with no zero-point term. A binding energy, a top and a reaction energy count from the surface and the molecule apart, and are negative where they lie lower. A reaction's top is its highest saddle, or what stands in for one, and its products may lie higher still. Its barrier is that top above the whole molecule's bound state, as it's given. No barrier was searched between that state and the gas or a path's start, so the desorption barrier is taken as the binding's size. A reaction's values are those of the site where its path was followed, and its product may lie lower at another. A table of the fastest reaction's rates takes each method's own fastest at each temperature. But on a layer each reaction's way in from the gas was followed too, and gives the top where it's the harder step. A layer's loss counts from the intact layer, with any co-reactant apart. It's that of one of the better-held molecules, so a weaker one may go sooner, and the last ones later. A method that has no value for it is given r²SCAN+rVV10's in the fates. Those and the uptakes are a freshly dosed layer's, before any co-reactant. A star marks what is bound to the surface, and ·H a molecule or ligand that has taken up a hydrogen.", "rates": {"about": "Rates are by transition-state theory, from each named method's energies on r²SCAN+rVV10's structures, with a value for each temperature. The spread is the range of the methods' logarithms. rev-vdW-DF2 and optB88-vdW are close kin, so their agreement shows little. Gases are ideal, with their translation, rigid rotation, symmetry number and spin. Calculated vibrations are r²SCAN+rVV10's harmonic ones, of the whole molecule and of the surface's light atoms that it engages. A small imaginary one counts as real, and any under 50 cm⁻¹ is raised to that. Vibrations from the clean face are r²SCAN+rVV10's harmonic ones for the same sort of state without the inhibitor, so they leave out any entropy that crowding takes. Estimated vibrations come from a rule of ours, which turns a gas's rigid motions into soft vibrations and is fitted to calculated ones, so their prefactors are only typical ones. On 919 calculated states, most of them outside that fit, it misses the free energy's thermal part by 12% on average (about 13-fold in a rate at 280 °C), and by far more with bulky ligands, so it's shifted to match a like calculated state where there is one. Every site is taken to cover 0.2 nm², to match the calculated one, to ignore its neighbours and to trap each molecule that strikes it while it's empty. Desorption follows from that by detailed balance. “At once” marks a constant over kT/h, about 10¹³ s⁻¹, where this theory fails and no spread is given. A reaction's rate is how fast an unreacted site is converted for good, if that were its only reaction. A product can fall back until its by-product leaves, or until a further step uses it up, which is assumed to take a second. Only the time that a site spends unreacted is counted, so a rate can exceed that step's. A layer's group that leaves as a molecule counts as lost only once it's in the gas. An H atom that splits off an arriving molecule on a metal is assumed not to return. The rate includes the wait for a molecule, so it can't exceed the collisions, and methods that all reach that limit may still differ on the barrier. Tunnelling, other conformers and a weakly bound molecule's free gliding are left out, so the spread isn't the whole error. These are single steps on an ideal face, and not rates of growth.", "celsius": [150, 250, 350], "pressures_Pa": {"precursor": 10, "inhibitor": 100, "co-reactant": 100}}, "surfaces": {"Cu(111)": {"is": "bare Cu(111)", "work_function_eV": {"r²SCAN+rVV10": 4.93}}, "fluorinated SiO₂": {"is": "amorphous SiO₂ with 4.1 F per nm²", "note": "This is one patch of 1.5 nm² of one glass, whose sites differ from each other and from other patches'. It has strained small rings, and hollows about 5 Å deep. Its highest filled level lies at its back.", "slab's_band_edges_from_the_vacuum_eV": {"r²SCAN+rVV10": {"highest_filled": -8.84, "lowest_empty": -2.34}, "HSE06-D3(BJ)": {"highest_filled": -9.82, "lowest_empty": -2.16}}}}, "precursor_on_the_clean_surfaces": {"Cu(111)": {"cell": "0.88 nm², 64 atoms before the gas, 4×4 k-points and 510 eV", "whole_molecule": {"held_by": "4 bonds between its Hf and the face's Cu and 3 bonds between its Cl and the face's Cu", "shortest_distances_Å": {"its Hf to the face's Cu": 2.51, "its Cl to the face's Cu": 2.43}, "its_most_stretched_bond": "Hf–Cl, by 8%", "bader_charge_of_the_bound_molecule_e": -0.3, "binding_energy_eV": {"r²SCAN+rVV10": -1.24, "rev-vdW-DF2": -0.72, "optB88-vdW": -0.78, "spread": "0.52 eV (42%)"}, "vibrations": "calculated", "desorption": {"log10_prefactor_per_second_at_250_C": 16.5, "log10_rate_constant_per_second": {"r²SCAN+rVV10": [3.0, 5.6, 7.4], "rev-vdW-DF2": [9.2, 10.6, 11.6], "optB88-vdW": [8.5, 10.1, 11.1], "spread": [6.2, 5.0, 4.2]}}}, "fastest_reaction_by_r²SCAN+rVV10_at_250_C": {"equation": "HfCl₄ → HfCl₃* + Cl*", "doubts": ["Some of these results are doubtful; see the notes after them."], "sort": "scission of its Hf–Cl bond", "lengths_at_its_top_Å": {"Hf–Cl, parting": 2.95}, "bader_charge_of_the_gas's_atoms_at_its_end_e": -0.21, "reaction_energy_eV": {"r²SCAN+rVV10": -1.19, "rev-vdW-DF2": -0.71, "optB88-vdW": -0.77, "spread": "0.48 eV (40%)"}, "vibrations": "calculated", "log10_prefactor_per_second_at_250_C": 12.8, "notes_on_the_results": {"doubts": ["By r²SCAN+rVV10 at 250 °C its product mostly falls back, so its rate rests on the assumed further step, and would be higher if that is quicker, as when its parts move apart on the metal or one of them desorbs."]}}}, "fluorinated SiO₂": {"cell": "1.45 nm², 95 atoms before the gas, 1×1 k-points and 570 eV", "whole_molecule": {"held_by": "1 bond between its Hf and the face's F", "shortest_distances_Å": {"its Hf to the face's F": 2.68}, "bader_charge_of_the_bound_molecule_e": 0.04, "binding_energy_eV": {"r²SCAN+rVV10": -0.62, "rev-vdW-DF2": -0.45, "optB88-vdW": -0.72, "HSE06-D3(BJ)": -0.74, "ωB97M-V": -0.67, "spread": "0.29 eV (47%)"}, "vibrations": "calculated", "desorption": {"log10_prefactor_per_second_at_250_C": 16.4, "log10_rate_constant_per_second": {"r²SCAN+rVV10": [10.3, 11.5, 12.3], "rev-vdW-DF2": [12.4, "at once", "at once"], "optB88-vdW": [9.2, 10.6, 11.5], "HSE06-D3(BJ)": [8.8, 10.3, 11.3], "ωB97M-V": [9.8, 11.1, 11.9], "spread": [3.6, null, null]}}}, "fastest_reaction_by_r²SCAN+rVV10_at_250_C": {"equation": "F* + HfCl₄ → Cl* + HfFCl₃", "doubts": ["Some of these results are doubtful; see the notes after them."], "sort": "a swap of its Cl for the face's F", "lengths_at_its_top_Å": {"F–Si, parting": 1.94, "Hf–F, forming": 2.03, "Cl–Si, forming": 2.16}, "reaction_energy_with_the_by_product_in_the_gas_eV": {"r²SCAN+rVV10": 0.36, "rev-vdW-DF2": 0.28, "optB88-vdW": 0.28, "HSE06-D3(BJ)": 0.31, "ωB97M-V": 0.32, "spread": "0.08 eV (22%)"}, "desorption_barrier_of_the_by_product_eV": {"r²SCAN+rVV10": 0.39, "rev-vdW-DF2": 0.25, "optB88-vdW": 0.47, "HSE06-D3(BJ)": 0.49, "ωB97M-V": 0.42, "spread": "0.24 eV (62%)"}, "vibrations": "calculated and estimated", "log10_prefactor_per_second_at_250_C": 12.2, "notes_on_the_results": {"doubts": ["Its top has no imaginary vibration among the atoms that were moved, so it's very flat, or needs more of the face to move."]}}, "other_reactions": [{"equation": "HfCl₄ → HfCl₃* + Cl*, opening one of the face's Si–O bonds", "r²SCAN+rVV10": {"reaction_energy_eV": -0.57}, "notes_on_the_results": {"doubts": ["At 250 °C its product mostly falls back."]}}]}}, "inhibitor_on_the_clean_surfaces": {"Cu(111)": {"cell": "0.88 nm², 64 atoms before the gas, 4×4 k-points and 510 eV", "whole_molecule": {"held_by": "1 bond between its N and the face's Cu", "shortest_distances_Å": {"its N to the face's Cu": 2.21}, "bader_charge_of_the_bound_molecule_e": 0.06, "binding_energy_eV": {"r²SCAN+rVV10": -1.18, "rev-vdW-DF2": -0.86, "optB88-vdW": -0.96, "spread": "0.32 eV (27%)"}, "vibrations": "calculated", "desorption": {"log10_prefactor_per_second_at_250_C": 17.2, "log10_rate_constant_per_second": {"r²SCAN+rVV10": [4.3, 6.8, 8.4], "rev-vdW-DF2": [8.1, 9.8, 11.0], "optB88-vdW": [6.9, 8.9, 10.2], "spread": [3.8, 3.0, 2.6]}}}, "fastest_reaction_by_r²SCAN+rVV10_at_250_C": {"equation": "aniline → NHPh* + H*, by N–H scission", "doubts": ["Some of these results are doubtful; see the notes after them."], "sort": "scission of its N–H bond", "lengths_at_its_top_Å": {"N–H, parting": 1.62}, "bader_charge_of_the_gas's_atoms_at_its_end_e": -0.78, "reaction_energy_eV": {"r²SCAN+rVV10": -0.78, "rev-vdW-DF2": -0.26, "optB88-vdW": -0.29, "spread": "0.52 eV (67%)"}, "vibrations": "calculated", "log10_prefactor_per_second_at_250_C": 12.5, "notes_on_the_results": {"doubts": ["By r²SCAN+rVV10 at 250 °C its H could return within a second, so its rate holds only if that H is carried off.", "Its reaction energy is that of a lower form of the product, to which no way was calculated."]}}, "other_reactions": [{"equation": "aniline → C₆H₆N* + H*, by C–H scission", "r²SCAN+rVV10": {"reaction_energy_eV": -0.48}}]}, "fluorinated SiO₂": {"cell": "1.45 nm², 95 atoms before the gas, 1×1 k-points and 570 eV", "whole_molecule": {"held_by": "no bond or hydrogen bond, going by distances", "shortest_distances_Å": {"its H to the face's F": 2.26}, "bader_charge_of_the_bound_molecule_e": 0.04, "binding_energy_eV": {"r²SCAN+rVV10": -0.7, "rev-vdW-DF2": -0.59, "optB88-vdW": -0.88, "HSE06-D3(BJ)": -0.79, "ωB97M-V": -0.77, "spread": "0.29 eV (41%)"}, "vibrations": "calculated", "desorption": {"log10_prefactor_per_second_at_250_C": 17.0, "log10_rate_constant_per_second": {"r²SCAN+rVV10": [10.0, 11.3, 12.2], "rev-vdW-DF2": [11.3, 12.4, "at once"], "optB88-vdW": [7.8, 9.6, 10.8], "HSE06-D3(BJ)": [9.0, 10.5, 11.5], "ωB97M-V": [9.1, 10.6, 11.6], "spread": [3.5, 2.8, null]}}}, "fastest_reaction_by_r²SCAN+rVV10_at_250_C": {"equation": "F* + aniline → NHPh* + HF", "sort": "condensation of its N–H with the face's F", "lengths_at_its_top_Å": {"F–Si, parting": 2.88, "H–N, parting": 1.26, "H–F, forming": 1.16, "N–Si, forming": 1.78}, "reaction_energy_with_the_by_product_in_the_gas_eV": {"r²SCAN+rVV10": 0.78, "rev-vdW-DF2": 0.71, "optB88-vdW": 0.66, "HSE06-D3(BJ)": 0.61, "ωB97M-V": 0.67, "spread": "0.17 eV (22%)"}, "the_same_with_the_product_settled_to_a_lower_form_which_the_rates_do_not_use_eV": {"r²SCAN+rVV10": 0.66, "rev-vdW-DF2": 0.59, "optB88-vdW": 0.45, "HSE06-D3(BJ)": 0.43, "ωB97M-V": 0.5, "spread": "0.23 eV (35%)"}, "desorption_barrier_of_the_by_product_eV": {"r²SCAN+rVV10": 0.37, "rev-vdW-DF2": 0.32, "optB88-vdW": 0.37, "HSE06-D3(BJ)": 0.31, "ωB97M-V": 0.32, "spread": "0.06 eV (16%)"}, "vibrations": "calculated", "log10_prefactor_per_second_at_250_C": 11.7}, "other_reactions": [{"equation": "aniline → NHPh* + H*, by N–H scission, opening one of the face's Si–O bonds", "r²SCAN+rVV10": {"reaction_energy_eV": -0.24}, "notes_on_the_results": {"doubts": ["At 250 °C its product mostly falls back."]}}]}}, "inhibitor_layers": {"Cu(111)": {"form": "a layer of C₆H₆N from aniline, held by N–Cu bonds (aniline → C₆H₆N* + ½ H₂)", "height_Å": 6.4, "bonds_to_the_face": {"N–Cu": {"for_each_molecule": 2.0, "mean_Å": 2.04}}, "share_of_the_face_hidden_from_above": 1.0, "widest_opening_from_above_Å": 0.1, "widest_opening_with_one_missing_Å": 1.8, "energy_of_adding_the_first_eV": {"r²SCAN+rVV10": -0.46, "rev-vdW-DF2": -0.1, "optB88-vdW": -0.18, "spread": "0.36 eV (78%)"}, "loss_by_H₂O": {"equation": "C₆H₆N* + H₂O → aniline + OH*", "doubts": ["Some of these results are doubtful; see the notes after them."], "reaction_energy_with_the_by_product_in_the_gas_eV": {"r²SCAN+rVV10": 0.24, "rev-vdW-DF2": 0.18, "optB88-vdW": 0.34, "spread": "0.16 eV (67%)"}, "the_same_with_the_product_settled_to_a_lower_form_which_the_rates_do_not_use_eV": {"r²SCAN+rVV10": 0.1, "rev-vdW-DF2": 0.03, "optB88-vdW": 0.17, "spread": "0.14 eV (140%)"}, "vibrations": "calculated", "log10_rate_per_molecule_per_second": {"r²SCAN+rVV10": [0.7, 0.9, 1.0], "rev-vdW-DF2": [-0.9, -0.4, 0.0], "optB88-vdW": [-0.5, 0.0, 0.3], "spread": [1.6, 1.3, 1.0]}, "notes_on_the_results": {"doubts": ["The layer is crowded, in that its weakest molecule gains 0.6 eV less than a lone one in r²SCAN+rVV10. Any one molecule's loss can relieve that, so a fast loss may only thin the layer."]}}, "notes_on_the_results": {"doubts": ["At 200 °C, with the inhibitor at 100 Pa and what it gives off at 0.1 Pa, this layer's free energy is about 1.2 eV a cell above that of the clean face, by r²SCAN+rVV10 and a lone molecule's thermal terms. So it would fill only with more of the inhibitor, or less of that gas."]}}, "fluorinated SiO₂": {"form": "a layer of C₆H₆N from aniline, held by N–Si bonds, in place of some of the face's F (aniline + F* → C₆H₆N* + HF)", "molecules_in_the_cell": 5, "molecules_per_nm2": 3.4, "height_Å": 4.0, "bonds_to_the_face": {"N–Si": {"for_each_molecule": 1.0, "mean_Å": 1.7}}, "hydrogen_bonds": {"its N–H to the face's O": {"for_each_molecule": 0.2, "mean_Å": 2.16}}, "share_of_the_face_hidden_from_above": 0.8, "widest_opening_from_above_Å": 3.6, "widest_opening_with_one_missing_Å": 3.7, "energy_of_adding_the_first_eV": {"r²SCAN+rVV10": 0.64, "rev-vdW-DF2": 0.58, "optB88-vdW": 0.48, "HSE06-D3(BJ)": 0.43, "ωB97M-V": 0.5, "spread": "0.21 eV (33%)"}, "notes_on_the_results": {"doubts": ["By r²SCAN+rVV10 this form wouldn't be taken up in 100 s at 100 Pa and then stay for a second, between 100 and 300 °C, so the layer may not form.", "At 200 °C, with the inhibitor at 100 Pa and what it gives off at 0.1 Pa, this layer's free energy is about 2.1 eV a cell above that of the clean face, by r²SCAN+rVV10 and a lone molecule's thermal terms. So it would fill only with more of the inhibitor, or less of that gas."]}}}, "precursor_on_a_full_layer": {"fluorinated SiO₂": "It wasn't calculated, since this layer isn't shown to stay at any of these temperatures, by any of the methods."}, "precursor_on_a_layer_with_one_molecule_missing": {"Cu(111)": {"note": "These take the layer as given, though r²SCAN+rVV10 doesn't show it to stay at 350 °C.", "cell": "1.48 nm², with 199 atoms in the slab and its layer, 2×2 k-points and a cutoff of 510 eV", "not_searched": ["The products of scission of its Hf–Cl bond didn't keep their bonds as DFT relaxed them."], "whole_molecule": {"held_by": "no bond or hydrogen bond, going by distances", "shortest_distances_Å": {"its Hf to an inhibitor's H": 3.23}, "height_of_its_Hf_above_the_undisturbed_layer's_highest_heavy_atom_Å": 3.1, "bader_charge_of_the_bound_molecule_e": -0.01, "binding_energy_eV": {"r²SCAN+rVV10": -0.38, "rev-vdW-DF2": -0.32, "optB88-vdW": -0.5, "spread": "0.18 eV (47%)"}, "vibrations": "estimated", "desorption": {"log10_rate_constant_per_second": {"r²SCAN+rVV10": ["at once", "at once", "at once"], "rev-vdW-DF2": ["at once", "at once", "at once"], "optB88-vdW": [11.8, 12.8, "at once"]}}}}, "fluorinated SiO₂": "It wasn't calculated, since this layer isn't shown to stay at any of these temperatures, by any of the methods."}, "run_times": {"about": "Measured hours of all the calculations that this pair draws on, most of which other records share. A card is a GPU.", "programs": ["dft", "dft", "PET-MAD-S 1.6.0", "dft-python", "simple-dftd3 1.7"], "r²SCAN+rVV10": {"core_hours": 843.76}, "rev-vdW-DF2": {"core_hours": 162.78}, "optB88-vdW": {"core_hours": 162.72}, "HSE06-D3(BJ)": {"core_hours": 36.84}, "ωB97M-V": {"core_hours": 103.21, "card_hours": 0.01}, "searches, and other runs": {"core_hours": 686.69, "card_hours": 0.24}}}